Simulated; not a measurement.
{"series": "A free film of a compound in the phase tetragonal (P4₂/nmc) with (100) faces, 8 layers of cations thick, at its crystal's own lattice, with 1 × (HCl taken up) on each face of the cell", "what_changes": "the compound", "about": "These values are gathered from the members' own records, and the series may have further members that aren't given here. A pair of members is compared in the methods that have both. The methods disagree on it if two put it in opposite orders, each by more than any stated margin, and it's otherwise too close to tell if one is within that margin. Signs are counted likewise. A percentage is null where the mean size is within the margin. Agreement between methods doesn't show that they're right.", "quantities": [{"quantity": "the mean surface energy of its two faces, against free HCl at 0 K, in J/m²", "methods_and_checks": ["Single points, in VASP unless another code is named, on r²SCAN+rVV10 structures that the learned potential PET-MAD searched, at 0 K with static nuclei. One-shot HSE06 is HSE06's energy and levels on r²SCAN+rVV10's orbitals, without self-consistency. It hasn't been checked against measurements. A search with twice the effort, from another seed, found a lower form, by over 0.02 J/m², in 3 of 34 films with an ending or moved ions that keep their phase. The largest gain was 0.09 J/m², or 8% of their mean surface energy. The records give the forms so found, but a film with no such start may have missed as much."], "members": [{"member": "HfO2", "r²SCAN+rVV10": 0.747, "r²SCAN": 0.557, "PBEsol": 0.509, "LDA": 0.609, "one-shot HSE06": 0.462}, {"member": "ZrO2", "r²SCAN+rVV10": 0.714, "r²SCAN": 0.54, "PBEsol": 0.497, "LDA": 0.6, "one-shot HSE06": 0.458}, {"member": "Hf0.5Zr0.5O2", "note": "The bare film that its change counts from is only metastable, 0.30 J/m² over one that has left the phase, in r²SCAN+rVV10.", "r²SCAN+rVV10": 0.695, "r²SCAN": 0.514, "PBEsol": 0.475, "LDA": 0.57, "one-shot HSE06": 0.429}], "agreement": {"margin": 0.02, "all methods": {"on_each_member's_sign": {"agree": 3, "disagree": 0}, "on_each_pair's_order": {"agree": 1, "disagree": 0, "too_close_to_tell": 2}}, "r²SCAN against r²SCAN+rVV10": {"on_each_member's_sign": {"agree": 3, "disagree": 0}, "on_each_pair's_order": {"agree": 1, "disagree": 0, "too_close_to_tell": 2}, "mean_difference": -0.182, "mean_absolute_difference_as_percent_of_the_mean_size": 25.3, "mean_absolute_difference_in_changes_between_members_as_percent_of_their_mean_size": 30.8}, "PBEsol against r²SCAN+rVV10": {"on_each_member's_sign": {"agree": 3, "disagree": 0}, "on_each_pair's_order": {"agree": 1, "disagree": 0, "too_close_to_tell": 2}, "mean_difference": -0.225, "mean_absolute_difference_as_percent_of_the_mean_size": 31.3, "mean_absolute_difference_in_changes_between_members_as_percent_of_their_mean_size": 40.4}, "LDA against r²SCAN+rVV10": {"on_each_member's_sign": {"agree": 3, "disagree": 0}, "on_each_pair's_order": {"agree": 1, "disagree": 0, "too_close_to_tell": 2}, "mean_difference": -0.126, "mean_absolute_difference_as_percent_of_the_mean_size": 17.5, "mean_absolute_difference_in_changes_between_members_as_percent_of_their_mean_size": 46.2}, "one-shot HSE06 against r²SCAN+rVV10": {"on_each_member's_sign": {"agree": 3, "disagree": 0}, "on_each_pair's_order": {"agree": 1, "disagree": 0, "too_close_to_tell": 2}, "mean_difference": -0.269, "mean_absolute_difference_as_percent_of_the_mean_size": 37.4, "mean_absolute_difference_in_changes_between_members_as_percent_of_their_mean_size": 55.8}}}, {"quantity": "the film's energy over the compound's usual crystal, against free HCl at 0 K, in meV per cation", "methods_and_checks": ["Single points, in VASP unless another code is named, on r²SCAN+rVV10 structures that the learned potential PET-MAD searched, at 0 K with static nuclei. One-shot HSE06 is HSE06's energy and levels on r²SCAN+rVV10's orbitals, without self-consistency. It hasn't been checked against measurements. A search with twice the effort, from another seed, found a lower form, by over 0.02 J/m², in 3 of 34 films with an ending or moved ions that keep their phase. The largest gain was 0.09 J/m², or 8% of their mean surface energy. The records give the forms so found, but a film with no such start may have missed as much."], "members": [{"member": "HfO2", "r²SCAN+rVV10": 342.1, "r²SCAN": 307.4, "PBEsol": 281.0, "LDA": 289.3, "one-shot HSE06": 288.1}, {"member": "ZrO2", "r²SCAN+rVV10": 269.4, "r²SCAN": 237.5, "PBEsol": 223.7, "LDA": 229.9, "one-shot HSE06": 230.2}, {"member": "Hf0.5Zr0.5O2", "note": "The bare film that its change counts from is only metastable, 0.30 J/m² over one that has left the phase, in r²SCAN+rVV10.", "r²SCAN+rVV10": 295.7, "r²SCAN": 262.5, "PBEsol": 244.3, "LDA": 249.4, "one-shot HSE06": 249.8}], "agreement": {"margin": 3.0, "all methods": {"on_each_member's_sign": {"agree": 3, "disagree": 0}, "on_each_pair's_order": {"agree": 3, "disagree": 0}}, "r²SCAN against r²SCAN+rVV10": {"on_each_member's_sign": {"agree": 3, "disagree": 0}, "on_each_pair's_order": {"agree": 3, "disagree": 0}, "mean_difference": -33.3, "mean_absolute_difference_as_percent_of_the_mean_size": 11.0, "mean_absolute_difference_in_changes_between_members_as_percent_of_their_mean_size": 3.9}, "PBEsol against r²SCAN+rVV10": {"on_each_member's_sign": {"agree": 3, "disagree": 0}, "on_each_pair's_order": {"agree": 3, "disagree": 0}, "mean_difference": -52.7, "mean_absolute_difference_as_percent_of_the_mean_size": 17.4, "mean_absolute_difference_in_changes_between_members_as_percent_of_their_mean_size": 21.2}, "LDA against r²SCAN+rVV10": {"on_each_member's_sign": {"agree": 3, "disagree": 0}, "on_each_pair's_order": {"agree": 3, "disagree": 0}, "mean_difference": -46.2, "mean_absolute_difference_as_percent_of_the_mean_size": 15.3, "mean_absolute_difference_in_changes_between_members_as_percent_of_their_mean_size": 18.3}, "one-shot HSE06 against r²SCAN+rVV10": {"on_each_member's_sign": {"agree": 3, "disagree": 0}, "on_each_pair's_order": {"agree": 3, "disagree": 0}, "mean_difference": -46.4, "mean_absolute_difference_as_percent_of_the_mean_size": 15.3, "mean_absolute_difference_in_changes_between_members_as_percent_of_their_mean_size": 20.4}}}, {"quantity": "the film's gap, in eV", "methods_and_checks": ["Single points, in VASP unless another code is named, on r²SCAN+rVV10 structures that the learned potential PET-MAD searched, at 0 K with static nuclei. One-shot HSE06 is HSE06's energy and levels on r²SCAN+rVV10's orbitals, without self-consistency. The crystals' ionisation energies in HSE06, one-shot or self-consistent, against 9 from photoemission on oxides and GaN: 7% off on average (our mark is 10%), and 3 are too large in size; the changes between them are 71% off (mark 50%), and 24 of 27 go the right way. This missed our marks. A search with twice the effort, from another seed, found a lower form, by over 0.02 J/m², in 3 of 34 films with an ending or moved ions that keep their phase. The largest gain was 0.09 J/m², or 8% of their mean surface energy. The records give the forms so found, but a film with no such start may have missed as much. With hydrogen on the faces, the levels depend on which of several nearly tied arrangements is lowest. In 33 of our first 94 watered films with several forms, those within 0.1 eV of each other differed by over 0.5 eV in the vacuum's step, and by up to 1.9 eV, or 30% of an ionisation energy. One-shot gaps are wider than self-consistent ones by 10% in TiO2, 32% in CeO2, and within 5% of them in our other compounds that had both."], "members": [{"member": "HfO2", "r²SCAN+rVV10": 4.85, "one-shot HSE06": 6.02}, {"member": "ZrO2", "r²SCAN+rVV10": 4.45, "one-shot HSE06": 5.62}, {"member": "Hf0.5Zr0.5O2", "note": "The bare film that its change counts from is only metastable, 0.30 J/m² over one that has left the phase, in r²SCAN+rVV10.", "r²SCAN+rVV10": 4.55, "one-shot HSE06": 5.75}], "agreement": {"margin": 0.05, "one-shot HSE06 against r²SCAN+rVV10": {"on_each_member's_sign": {"agree": 3, "disagree": 0}, "on_each_pair's_order": {"agree": 3, "disagree": 0}, "mean_difference": 1.18, "mean_absolute_difference_as_percent_of_the_mean_size": 25.6, "mean_absolute_difference_in_changes_between_members_as_percent_of_their_mean_size": 7.5}}}, {"quantity": "the crystal's ionisation energy through the film's faces, as their mean, in eV", "methods_and_checks": ["Single points, in VASP unless another code is named, on r²SCAN+rVV10 structures that the learned potential PET-MAD searched, at 0 K with static nuclei. One-shot HSE06 is HSE06's energy and levels on r²SCAN+rVV10's orbitals, without self-consistency. The crystals' ionisation energies in HSE06, one-shot or self-consistent, against 9 from photoemission on oxides and GaN: 7% off on average (our mark is 10%), and 3 are too large in size; the changes between them are 71% off (mark 50%), and 24 of 27 go the right way. This missed our marks. A search with twice the effort, from another seed, found a lower form, by over 0.02 J/m², in 3 of 34 films with an ending or moved ions that keep their phase. The largest gain was 0.09 J/m², or 8% of their mean surface energy. The records give the forms so found, but a film with no such start may have missed as much. With hydrogen on the faces, the levels depend on which of several nearly tied arrangements is lowest. In 33 of our first 94 watered films with several forms, those within 0.1 eV of each other differed by over 0.5 eV in the vacuum's step, and by up to 1.9 eV, or 30% of an ionisation energy. One-shot gaps are wider than self-consistent ones by 10% in TiO2, 32% in CeO2, and within 5% of them in our other compounds that had both."], "members": [{"member": "HfO2", "r²SCAN+rVV10": 8.15, "one-shot HSE06": 8.86}, {"member": "ZrO2", "r²SCAN+rVV10": 8.19, "one-shot HSE06": 8.91}, {"member": "Hf0.5Zr0.5O2", "note": "The bare film that its change counts from is only metastable, 0.30 J/m² over one that has left the phase, in r²SCAN+rVV10.", "r²SCAN+rVV10": 8.16, "one-shot HSE06": 8.86}], "agreement": {"margin": 0.05, "one-shot HSE06 against r²SCAN+rVV10": {"on_each_member's_sign": {"agree": 3, "disagree": 0}, "on_each_pair's_order": {"agree": 0, "disagree": 0, "too_close_to_tell": 3}, "mean_difference": 0.71, "mean_absolute_difference_as_percent_of_the_mean_size": 8.7, "mean_absolute_difference_in_changes_between_members_as_percent_of_their_mean_size": null}}}, {"quantity": "the mean surface stress, in N/m", "methods_and_checks": ["Single points, in VASP unless another code is named, on r²SCAN+rVV10 structures that the learned potential PET-MAD searched, at 0 K with static nuclei. One-shot HSE06 is HSE06's energy and levels on r²SCAN+rVV10's orbitals, without self-consistency. It hasn't been checked against measurements. A search with twice the effort, from another seed, found a lower form, by over 0.02 J/m², in 3 of 34 films with an ending or moved ions that keep their phase. The largest gain was 0.09 J/m², or 8% of their mean surface energy. The records give the forms so found, but a film with no such start may have missed as much."], "members": [{"member": "HfO2", "r²SCAN+rVV10": 0.51}, {"member": "ZrO2", "r²SCAN+rVV10": 0.53}, {"member": "Hf0.5Zr0.5O2", "note": "The bare film that its change counts from is only metastable, 0.30 J/m² over one that has left the phase, in r²SCAN+rVV10.", "r²SCAN+rVV10": 0.31}]}]}